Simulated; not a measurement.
{"material": "amorphous Ti₀.₉Ta₀.₁O₁.₇₆N₀.₂ on 4H-SiC", "family": "amorphous insulators on GaN and silicon carbide", "design": {"channel": "4H-SiC", "host": "Ti", "guest": "Ta", "share": 0.1, "nitrogen": 0.1}, "what": "one periodic stack of amorphous Ti₀.₉Ta₀.₁O₁.₇₆N₀.₂ and 4H-SiC(0001), with two interfaces", "formula": "Ta3Ti30C120H24N7O69Si120", "method": "Quenched from the melt with the learned potential PET-MAD, and partly relaxed in r²SCAN with the channel's inner planes held. The barriers use this stack's line-up, HSE06 edges for the channel, and dielectric-dependent PBE0 edges for the vibrating glass. The channel is two mirrored halves, whose backs are capped with hydrogen and face each other across a gap.", "check_against_measurements": {"summary": "Barriers for holes were compared with 18 photoemission values from three groups, mostly of simple oxides on GaN. A change of insulator within one group's values was 0.63 eV off, against 1.03 eV for predicting no change, but among the metal oxides alone it was hardly better than predicting no change. Barriers for electrons failed the same check (1.6 eV off, no better than no change), and oxynitrides, the interface's own dipole and the other properties are unchecked.", "properties": {"barrier for holes": {"bar": "missed, with an error in a change of 0.63 eV, where 0.5 was allowed and predicting no change gives 1.03", "least_change_taken_as_resolved": "0.65 eV"}}, "failed": {"barrier for electrons": "an error in a change of 1.63 eV, against a bar of 0.50 and 1.60 for predicting no change"}}, "known_limit": "Against 12 measured cases on GaN and SiC, ten of this method's conduction edges were within about 0.8 eV, as often high as low. MgO's was about 3 eV too low, and that of an oxide of Al and Ti 1.5 eV too high. So a change in the barrier for electrons between insulators was no better than predicting none.", "caveats": ["By our own rule, a cell is partly crystallised if its cations' strongest Bragg peak is over half a perfect crystal's. Glassy ones have 0.15 to 0.4 of it, and some lie between.", "The hybrid's gaps of these glasses can miss those of real films by about 2 eV either way. Silica's is 9.9 eV against a measured 8.9 (Afanas'ev and Stesmans, 2000), and MgO's barriers on GaN are 2.3 eV for holes and 0.1 for electrons, against a measured 1.2 and 2.8 (Supardan and colleagues, 2019)."], "quench_ps": 13.8, "partly_crystallised": false, "strongest_bragg_peak_of_the_cations": 0.363, "barriers_ev": {"electrons": -0.592, "holes": 1.474}, "r2scan_gap_at_one_k_point_ev": 1.723, "largest_force_left_ev_angstrom": 0.224, "structure_from_learned_potential": {"lattice_angstrom": [[9.228, 5.328, 0.0], [-9.228, 5.328, 0.0], [0.0, 0.0, 42.861]], "sites_fractional": [["Si", 0.0009, 0.4996, 0.6394], ["Si", 0.1645, 0.8298, 0.6403], ["Si", 0.0022, 0.0046, 0.6407], ["Si", 0.1659, 0.3333, 0.6388], ["Si", 0.3298, 0.6649, 0.6398], ["Si", 0.3307, 0.1673, 0.6395], ["Si", 0.4997, 0.5051, 0.6397], ["Si", 0.6681, 0.8335, 0.6403], ["Si", 0.5028, 0.0036, 0.6405], ["Si", 0.6663, 0.3342, 0.6386], ["Si", 0.8301, 0.6668, 0.6399], ["Si", 0.833, 0.1703, 0.6402], ["C", 0.1654, 0.666, 0.6242], ["C", 0.3329, 0.9996, 0.6262], ["C", 0.1662, 0.1679, 0.624], ["C", 0.3321, 0.5001, 0.6246], ["C", 0.4998, 0.8339, 0.6265], ["C", 0.4992, 0.3357, 0.6257], ["C", 0.6662, 0.668, 0.6241], ["C", 0.8334, 0.0025, 0.6262], ["C", 0.6672, 0.1681, 0.6243], ["C", 0.8341, 0.5016, 0.6254], ["C", 0.9991, 0.8347, 0.6262], ["C", 0.9995, 0.3333, 0.6247], ["Si", 0.1664, 0.6665, 0.5806], ["Si", 0.3332, 0.9997, 0.5813], ["Si", 0.1664, 0.1668, 0.5805], ["Si", 0.3331, 0.4999, 0.5807], ["Si", 0.4999, 0.8334, 0.5814], ["Si", 0.4996, 0.3339, 0.581], ["Si", 0.6665, 0.6669, 0.5806], ["Si", 0.8334, 0.0005, 0.5814], ["Si", 0.6668, 0.1667, 0.5806], ["Si", 0.8336, 0.5005, 0.5809], ["Si", 0.9998, 0.8337, 0.5814], ["Si", 0.9998, 0.3332, 0.5807], ["C", 0.1667, 0.5, 0.5661], ["C", 0.3333, 0.8333, 0.5661], ["C", 0.1667, 1.0, 0.5661], ["C", 0.3333, 0.3333, 0.5661], ["C", 0.5, 0.6667, 0.5661], ["C", 0.5, 0.1667, 0.5661], ["C", 0.6667, 0.5, 0.5661], ["C", 0.8333, 0.8333, 0.5661], ["C", 0.6667, 1.0, 0.5661], ["C", 0.8333, 0.3333, 0.5661], ["C", 0.0, 0.6667, 0.5661], ["C", 0.0, 0.1667, 0.5661], ["Si", 0.1667, 0.5, 0.5219], ["Si", 0.3333, 0.8333, 0.5219], ["Si", 0.1667, 1.0, 0.5219], ["Si", 0.3333, 0.3333, 0.5219], ["Si", 0.5, 0.6667, 0.5219], ["Si", 0.5, 0.1667, 0.5219], ["Si", 0.6667, 0.5, 0.5219], ["Si", 0.8333, 0.8333, 0.5219], ["Si", 0.6667, 1.0, 0.5219], ["Si", 0.8333, 0.3333, 0.5219], ["Si", 0.0, 0.6667, 0.5219], ["Si", 0.0, 0.1667, 0.5219], ["C", 0.1667, 0.6667, 0.5072], ["C", 0.3333, 0.0, 0.5072], ["C", 0.1667, 0.1667, 0.5072], ["C", 0.3333, 0.5, 0.5072], ["C", 0.5, 0.8333, 0.5072], ["C", 0.5, 0.3333, 0.5072], ["C", 0.6667, 0.6667, 0.5072], ["C", 0.8333, 0.0, 0.5072], ["C", 0.6667, 0.1667, 0.5072], ["C", 0.8333, 0.5, 0.5072], ["C", 0.0, 0.8333, 0.5072], ["C", 0.0, 0.3333, 0.5072], ["Si", 0.1667, 0.6667, 0.4631], ["Si", 0.3333, 0.0, 0.4631], ["Si", 0.1667, 0.1667, 0.4631], ["Si", 0.3333, 0.5, 0.4631], ["Si", 0.5, 0.8333, 0.4631], ["Si", 0.5, 0.3333, 0.4631], ["Si", 0.6667, 0.6667, 0.4631], ["Si", 0.8333, 0.0, 0.4631], ["Si", 0.6667, 0.1667, 0.4631], ["Si", 0.8333, 0.5, 0.4631], ["Si", 0.0, 0.8333, 0.4631], ["Si", 0.0, 0.3333, 0.4631], ["C", 1.0, 0.5, 0.4486], ["C", 0.1667, 0.8333, 0.4486], ["C", 0.0, 0.0, 0.4486], ["C", 0.1667, 0.3333, 0.4486], ["C", 0.3333, 0.6667, 0.4486], ["C", 0.3333, 0.1667, 0.4486], ["C", 0.5, 0.5, 0.4486], ["C", 0.6667, 0.8333, 0.4486], ["C", 0.5, 1.0, 0.4486], ["C", 0.6667, 0.3333, 0.4486], ["C", 0.8333, 0.6667, 0.4486], ["C", 0.8333, 0.1667, 0.4486], ["Si", 1.0, 0.5, 0.4044], ["Si", 0.1667, 0.8333, 0.4044], ["Si", 0.0, 0.0, 0.4044], ["Si", 0.1667, 0.3333, 0.4044], ["Si", 0.3333, 0.6667, 0.4044], ["Si", 0.3333, 0.1667, 0.4044], ["Si", 0.5, 0.5, 0.4044], ["Si", 0.6667, 0.8333, 0.4044], ["Si", 0.5, 1.0, 0.4044], ["Si", 0.6667, 0.3333, 0.4044], ["Si", 0.8333, 0.6667, 0.4044], ["Si", 0.8333, 0.1667, 0.4044], ["C", 0.1667, 0.6667, 0.3897], ["C", 0.3333, 0.0, 0.3897], ["C", 0.1667, 0.1667, 0.3897], ["C", 0.3333, 0.5, 0.3897], ["C", 0.5, 0.8333, 0.3897], ["C", 0.5, 0.3333, 0.3897], ["C", 0.6667, 0.6667, 0.3897], ["C", 0.8333, 0.0, 0.3897], ["C", 0.6667, 0.1667, 0.3897], ["C", 0.8333, 0.5, 0.3897], ["C", 0.0, 0.8333, 0.3897], ["C", 0.0, 0.3333, 0.3897], ["H", 0.1667, 0.6667, 0.3647], ["H", 0.3333, 0.0, 0.3647], ["H", 0.1667, 0.1667, 0.3647], ["H", 0.3333, 0.5, 0.3647], ["H", 0.5, 0.8333, 0.3647], ["H", 0.5, 0.3333, 0.3647], ["H", 0.6667, 0.6667, 0.3647], ["H", 0.8333, 0.0, 0.3647], ["H", 0.6667, 0.1667, 0.3647], ["H", 0.8333, 0.5, 0.3647], ["H", 0.0, 0.8333, 0.3647], ["H", 0.0, 0.3333, 0.3647], ["Si", 0.0038, 0.5029, 0.9995], ["Si", 0.1688, 0.836, 0.9984], ["Si", 0.9968, 0.9975, 0.9972], ["Si", 0.1667, 0.3334, 0.0009], ["Si", 0.3335, 0.6689, 0.0023], ["Si", 0.3347, 0.1647, 0.9992], ["Si", 0.5015, 0.5058, 0.9979], ["Si", 0.6684, 0.8364, 0.0013], ["Si", 0.4978, 0.9978, 0.0013], ["Si", 0.667, 0.3329, 0.0001], ["Si", 0.833, 0.6656, 0.9999], ["Si", 0.827, 0.1641, 0.9988], ["C", 0.1662, 0.6691, 0.0149], ["C", 0.3324, 0.9994, 0.0153], ["C", 0.1656, 0.1641, 0.013], ["C", 0.3342, 0.5006, 0.0149], ["C", 0.5013, 0.8338, 0.016], ["C", 0.5001, 0.3364, 0.0131], ["C", 0.6679, 0.6683, 0.0145], ["C", 0.8355, 0.0027, 0.0144], ["C", 0.6644, 0.1663, 0.0151], ["C", 0.835, 0.4999, 0.0142], ["C", 0.0001, 0.8336, 0.0132], ["C", 0.997, 0.3323, 0.0138], ["Si", 0.1662, 0.6673, 0.0588], ["Si", 0.3329, 0.9997, 0.0588], ["Si", 0.1661, 0.1655, 0.0579], ["Si", 0.334, 0.4999, 0.0587], ["Si", 0.5004, 0.8336, 0.0594], ["Si", 0.4998, 0.3339, 0.0579], ["Si", 0.6667, 0.6667, 0.0586], ["Si", 0.8343, 0.0008, 0.0584], ["Si", 0.6664, 0.1667, 0.0588], ["Si", 0.8338, 0.5, 0.0585], ["Si", 0.0002, 0.8338, 0.0579], ["Si", 0.999, 0.333, 0.0583], ["C", 0.1667, 0.5, 0.0733], ["C", 0.3333, 0.8333, 0.0733], ["C", 0.1667, 1.0, 0.0733], ["C", 0.3333, 0.3333, 0.0733], ["C", 0.5, 0.6667, 0.0733], ["C", 0.5, 0.1667, 0.0733], ["C", 0.6667, 0.5, 0.0733], ["C", 0.8333, 0.8333, 0.0733], ["C", 0.6667, 1.0, 0.0733], ["C", 0.8333, 0.3333, 0.0733], ["C", 0.0, 0.6667, 0.0733], ["C", 0.0, 0.1667, 0.0733], ["Si", 0.1667, 0.5, 0.1175], ["Si", 0.3333, 0.8333, 0.1175], ["Si", 0.1667, 1.0, 0.1175], ["Si", 0.3333, 0.3333, 0.1175], ["Si", 0.5, 0.6667, 0.1175], ["Si", 0.5, 0.1667, 0.1175], ["Si", 0.6667, 0.5, 0.1175], ["Si", 0.8333, 0.8333, 0.1175], ["Si", 0.6667, 1.0, 0.1175], ["Si", 0.8333, 0.3333, 0.1175], ["Si", 0.0, 0.6667, 0.1175], ["Si", 0.0, 0.1667, 0.1175], ["C", 0.1667, 0.6667, 0.1322], ["C", 0.3333, 0.0, 0.1322], ["C", 0.1667, 0.1667, 0.1322], ["C", 0.3333, 0.5, 0.1322], ["C", 0.5, 0.8333, 0.1322], ["C", 0.5, 0.3333, 0.1322], ["C", 0.6667, 0.6667, 0.1322], ["C", 0.8333, 0.0, 0.1322], ["C", 0.6667, 0.1667, 0.1322], ["C", 0.8333, 0.5, 0.1322], ["C", 0.0, 0.8333, 0.1322], ["C", 0.0, 0.3333, 0.1322], ["Si", 0.1667, 0.6667, 0.1762], ["Si", 0.3333, 0.0, 0.1762], ["Si", 0.1667, 0.1667, 0.1762], ["Si", 0.3333, 0.5, 0.1762], ["Si", 0.5, 0.8333, 0.1762], ["Si", 0.5, 0.3333, 0.1762], ["Si", 0.6667, 0.6667, 0.1762], ["Si", 0.8333, 0.0, 0.1762], ["Si", 0.6667, 0.1667, 0.1762], ["Si", 0.8333, 0.5, 0.1762], ["Si", 0.0, 0.8333, 0.1762], ["Si", 0.0, 0.3333, 0.1762], ["C", 1.0, 0.5, 0.1908], ["C", 0.1667, 0.8333, 0.1908], ["C", 0.0, 0.0, 0.1908], ["C", 0.1667, 0.3333, 0.1908], ["C", 0.3333, 0.6667, 0.1908], ["C", 0.3333, 0.1667, 0.1908], ["C", 0.5, 0.5, 0.1908], ["C", 0.6667, 0.8333, 0.1908], ["C", 0.5, 1.0, 0.1908], ["C", 0.6667, 0.3333, 0.1908], ["C", 0.8333, 0.6667, 0.1908], ["C", 0.8333, 0.1667, 0.1908], ["Si", 1.0, 0.5, 0.235], ["Si", 0.1667, 0.8333, 0.235], ["Si", 0.0, 0.0, 0.235], ["Si", 0.1667, 0.3333, 0.235], ["Si", 0.3333, 0.6667, 0.235], ["Si", 0.3333, 0.1667, 0.235], ["Si", 0.5, 0.5, 0.235], ["Si", 0.6667, 0.8333, 0.235], ["Si", 0.5, 1.0, 0.235], ["Si", 0.6667, 0.3333, 0.235], ["Si", 0.8333, 0.6667, 0.235], ["Si", 0.8333, 0.1667, 0.235], ["C", 0.1667, 0.6667, 0.2497], ["C", 0.3333, 0.0, 0.2497], ["C", 0.1667, 0.1667, 0.2497], ["C", 0.3333, 0.5, 0.2497], ["C", 0.5, 0.8333, 0.2497], ["C", 0.5, 0.3333, 0.2497], ["C", 0.6667, 0.6667, 0.2497], ["C", 0.8333, 0.0, 0.2497], ["C", 0.6667, 0.1667, 0.2497], ["C", 0.8333, 0.5, 0.2497], ["C", 0.0, 0.8333, 0.2497], ["C", 0.0, 0.3333, 0.2497], ["H", 0.1667, 0.6667, 0.2747], ["H", 0.3333, 0.0, 0.2747], ["H", 0.1667, 0.1667, 0.2747], ["H", 0.3333, 0.5, 0.2747], ["H", 0.5, 0.8333, 0.2747], ["H", 0.5, 0.3333, 0.2747], ["H", 0.6667, 0.6667, 0.2747], ["H", 0.8333, 0.0, 0.2747], ["H", 0.6667, 0.1667, 0.2747], ["H", 0.8333, 0.5, 0.2747], ["H", 0.0, 0.8333, 0.2747], ["H", 0.0, 0.3333, 0.2747], ["Ti", 0.0334, 0.2052, 0.777], ["O", 0.8138, 0.0278, 0.9075], ["O", 0.686, 0.3328, 0.7847], ["O", 0.636, 0.5927, 0.8465], ["N", 0.9951, 0.0174, 0.7909], ["N", 0.5147, 0.5335, 0.9576], ["N", 0.5021, 0.4444, 0.7921], ["Ti", 0.9079, 0.198, 0.8788], ["Ti", 0.6465, 0.1864, 0.7026], ["Ti", 0.5895, 0.6234, 0.7666], ["Ti", 0.5528, 0.6789, 0.8672], ["N", 0.2084, 0.5418, 0.913], ["O", 0.0532, 0.3902, 0.8561], ["O", 0.4003, 0.9982, 0.8497], ["O", 0.0194, 0.204, 0.7336], ["N", 0.1832, 0.8441, 0.958], ["O", 0.0206, 0.0274, 0.6785], ["O", 0.8899, 0.3284, 0.9112], ["O", 0.1899, 0.0581, 0.7368], ["Ti", 0.6567, 0.4552, 0.8212], ["O", 0.166, 0.3417, 0.9631], ["O", 0.9903, 0.6584, 0.9003], ["O", 0.6153, 0.4916, 0.7374], ["O", 0.5236, 0.788, 0.9125], ["Ti", 0.3344, 0.5108, 0.7063], ["O", 0.0944, 0.2645, 0.9029], ["O", 0.023, 0.5117, 0.9608], ["Ta", 0.2341, 0.4221, 0.8761], ["O", 0.3124, 0.6477, 0.6777], ["N", 0.4978, 0.9903, 0.9613], ["O", 0.2465, 0.2557, 0.782], ["O", 0.6029, 0.8627, 0.8546], ["O", 0.6912, 0.7832, 0.7938], ["O", 0.0079, 0.4933, 0.6778], ["O", 0.3985, 0.1244, 0.7829], ["O", 0.7388, 0.7278, 0.9075], ["O", 0.4078, 0.6154, 0.7812], ["O", 0.2798, 0.2952, 0.8529], ["Ti", 0.5891, 0.0267, 0.8507], ["Ti", 0.9823, 0.3303, 0.7085], ["O", 0.5828, 0.0997, 0.9088], ["O", 0.1233, 0.8522, 0.7869], ["Ti", 0.2511, 0.8651, 0.8193], ["O", 0.3401, 0.1457, 0.9615], ["Ta", 0.3545, 0.007, 0.9337], ["O", 0.1308, 0.3891, 0.8008], ["O", 0.8454, 0.4851, 0.8393], ["O", 0.6736, 0.3364, 0.9618], ["O", 0.156, 0.4913, 0.7236], ["Ti", 0.8487, 0.4964, 0.7584], ["Ti", 0.6389, 0.9736, 0.9371], ["O", 0.5734, 0.9891, 0.7494], ["Ti", 0.1753, 0.1598, 0.7035], ["Ti", 0.6778, 0.5646, 0.9328], ["O", 0.9799, 0.5059, 0.7853], ["Ti", 0.892, 0.9145, 0.9199], ["O", 0.5266, 0.0277, 0.6785], ["O", 0.3465, 0.1296, 0.8992], ["O", 0.6743, 0.4244, 0.906], ["O", 0.6732, 0.8539, 0.9631], ["Ti", 0.7075, 0.2898, 0.9224], ["O", 0.6073, 0.0569, 0.8101], ["O", 0.5, 0.5289, 0.678], ["Ti", 0.4144, 0.6198, 0.933], ["O", 0.7632, 0.2015, 0.8575], ["O", 0.1638, 0.3312, 0.6778], ["O", 0.3639, 0.5731, 0.8439], ["O", 0.8342, 0.1906, 0.679], ["O", 0.8235, 0.6531, 0.9616], ["O", 0.3609, 0.8234, 0.7953], ["O", 0.8036, 0.1527, 0.9608], ["O", 0.4997, 0.6673, 0.7293], ["O", 0.9145, 0.7918, 0.8354], ["Ti", 0.0162, 0.9839, 0.8451], ["O", 0.3355, 0.6747, 0.9645], ["O", 0.9774, 0.6251, 0.7303], ["O", 0.1555, 0.8035, 0.6781], ["O", 0.679, 0.8245, 0.6785], ["O", 0.4334, 0.5179, 0.8961], ["Ti", 0.5758, 0.1321, 0.7759], ["O", 0.8763, 0.2156, 0.7933], ["Ti", 0.0648, 0.3828, 0.9346], ["Ti", 0.6831, 0.6861, 0.7029], ["O", 0.9806, 0.9827, 0.9587], ["O", 0.5334, 0.2079, 0.7323], ["O", 0.2892, 0.8416, 0.9061], ["O", 0.6644, 0.3258, 0.6769], ["O", 0.7924, 0.6067, 0.7858], ["Ti", 0.4314, 0.7993, 0.7576], ["O", 0.0175, 0.953, 0.8883], ["O", 0.8281, 0.3233, 0.7297], ["O", 0.5436, 0.2965, 0.8442], ["O", 0.944, 0.1022, 0.8483], ["N", 0.3287, 0.3492, 0.7253], ["Ti", 0.95, 0.3773, 0.8163], ["O", 0.7819, 0.769, 0.7408], ["O", 0.3152, 0.1673, 0.6774], ["O", 0.8067, 0.6595, 0.678], ["Ta", 0.4453, 0.3123, 0.7531], ["Ti", 0.3306, 0.4566, 0.8058], ["Ti", 0.1851, 0.0425, 0.7791], ["O", 0.1315, 0.7127, 0.8436], ["Ti", 0.3643, 0.1661, 0.8587], ["O", 0.2899, 0.7758, 0.7335], ["Ti", 0.142, 0.695, 0.9267], ["Ti", 0.9551, 0.6598, 0.8583], ["O", 0.2032, 0.033, 0.832], ["Ti", 0.8632, 0.8129, 0.783], ["Ti", 0.1366, 0.6656, 0.7066]]}, "structure_after_r2scan": {"lattice_angstrom": [[9.228, 5.328, 0.0], [-9.228, 5.328, 0.0], [0.0, 0.0, 42.861]], "sites_fractional": [["Si", 0.0003, 0.499, 0.6385], ["Si", 0.1642, 0.8294, 0.6398], ["Si", 0.0031, 0.0042, 0.6409], ["Si", 0.1656, 0.3326, 0.6385], ["Si", 0.3295, 0.6647, 0.639], ["Si", 0.3313, 0.1678, 0.6392], ["Si", 0.4987, 0.504, 0.6391], ["Si", 0.668, 0.8323, 0.64], ["Si", 0.5023, 0.0024, 0.6398], ["Si", 0.6655, 0.3324, 0.6384], ["Si", 0.8294, 0.6651, 0.6391], ["Si", 0.8322, 0.1688, 0.6394], ["C", 0.1652, 0.6659, 0.6238], ["C", 0.3325, 0.9994, 0.6261], ["C", 0.1663, 0.1674, 0.624], ["C", 0.3316, 0.4995, 0.6243], ["C", 0.5, 0.8332, 0.6262], ["C", 0.4994, 0.3354, 0.6255], ["C", 0.6656, 0.6669, 0.6238], ["C", 0.8339, 0.0015, 0.6263], ["C", 0.6666, 0.1671, 0.6238], ["C", 0.8332, 0.5001, 0.6251], ["C", 0.9986, 0.834, 0.6262], ["C", 0.9992, 0.3325, 0.6244], ["Si", 0.1663, 0.6664, 0.5804], ["Si", 0.3331, 0.9997, 0.5812], ["Si", 0.1663, 0.1666, 0.5805], ["Si", 0.333, 0.4997, 0.5805], ["Si", 0.5001, 0.8333, 0.5813], ["Si", 0.4997, 0.3339, 0.5809], ["Si", 0.6663, 0.6667, 0.5804], ["Si", 0.8335, 0.0003, 0.5813], ["Si", 0.6668, 0.1665, 0.5804], ["Si", 0.8334, 0.5, 0.5807], ["Si", 0.9996, 0.8336, 0.5813], ["Si", 0.9998, 0.3329, 0.5805], ["C", 0.1667, 0.5, 0.5661], ["C", 0.3333, 0.8333, 0.5661], ["C", 0.1667, 1.0, 0.5661], ["C", 0.3333, 0.3333, 0.5661], ["C", 0.5, 0.6667, 0.5661], ["C", 0.5, 0.1667, 0.5661], ["C", 0.6667, 0.5, 0.5661], ["C", 0.8333, 0.8333, 0.5661], ["C", 0.6667, 1.0, 0.5661], ["C", 0.8333, 0.3333, 0.5661], ["C", 0.0, 0.6667, 0.5661], ["C", 0.0, 0.1667, 0.5661], ["Si", 0.1667, 0.5, 0.5219], ["Si", 0.3333, 0.8333, 0.5219], ["Si", 0.1667, 1.0, 0.5219], ["Si", 0.3333, 0.3333, 0.5219], ["Si", 0.5, 0.6667, 0.5219], ["Si", 0.5, 0.1667, 0.5219], ["Si", 0.6667, 0.5, 0.5219], ["Si", 0.8333, 0.8333, 0.5219], ["Si", 0.6667, 1.0, 0.5219], ["Si", 0.8333, 0.3333, 0.5219], ["Si", 0.0, 0.6667, 0.5219], ["Si", 0.0, 0.1667, 0.5219], ["C", 0.1667, 0.6667, 0.5072], ["C", 0.3333, 0.0, 0.5072], ["C", 0.1667, 0.1667, 0.5072], ["C", 0.3333, 0.5, 0.5072], ["C", 0.5, 0.8333, 0.5072], ["C", 0.5, 0.3333, 0.5072], ["C", 0.6667, 0.6667, 0.5072], ["C", 0.8333, 0.0, 0.5072], ["C", 0.6667, 0.1667, 0.5072], ["C", 0.8333, 0.5, 0.5072], ["C", 0.0, 0.8333, 0.5072], ["C", 0.0, 0.3333, 0.5072], ["Si", 0.1667, 0.6667, 0.4631], ["Si", 0.3333, 0.0, 0.4631], ["Si", 0.1667, 0.1667, 0.4631], ["Si", 0.3333, 0.5, 0.4631], ["Si", 0.5, 0.8333, 0.4631], ["Si", 0.5, 0.3333, 0.4631], ["Si", 0.6667, 0.6667, 0.4631], ["Si", 0.8333, 0.0, 0.4631], ["Si", 0.6667, 0.1667, 0.4631], ["Si", 0.8333, 0.5, 0.4631], ["Si", 0.0, 0.8333, 0.4631], ["Si", 0.0, 0.3333, 0.4631], ["C", 1.0, 0.5, 0.4486], ["C", 0.1667, 0.8333, 0.4486], ["C", 0.0, 0.0, 0.4486], ["C", 0.1667, 0.3333, 0.4486], ["C", 0.3333, 0.6667, 0.4486], ["C", 0.3333, 0.1667, 0.4486], ["C", 0.5, 0.5, 0.4486], ["C", 0.6667, 0.8333, 0.4486], ["C", 0.5, 1.0, 0.4486], ["C", 0.6667, 0.3333, 0.4486], ["C", 0.8333, 0.6667, 0.4486], ["C", 0.8333, 0.1667, 0.4486], ["Si", 1.0, 0.5, 0.4044], ["Si", 0.1667, 0.8333, 0.4044], ["Si", 0.0, 0.0, 0.4044], ["Si", 0.1667, 0.3333, 0.4044], ["Si", 0.3333, 0.6667, 0.4044], ["Si", 0.3333, 0.1667, 0.4044], ["Si", 0.5, 0.5, 0.4044], ["Si", 0.6667, 0.8333, 0.4044], ["Si", 0.5, 1.0, 0.4044], ["Si", 0.6667, 0.3333, 0.4044], ["Si", 0.8333, 0.6667, 0.4044], ["Si", 0.8333, 0.1667, 0.4044], ["C", 0.1667, 0.6667, 0.3897], ["C", 0.3333, 0.0, 0.3897], ["C", 0.1667, 0.1667, 0.3897], ["C", 0.3333, 0.5, 0.3897], ["C", 0.5, 0.8333, 0.3897], ["C", 0.5, 0.3333, 0.3897], ["C", 0.6667, 0.6667, 0.3897], ["C", 0.8333, 0.0, 0.3897], ["C", 0.6667, 0.1667, 0.3897], ["C", 0.8333, 0.5, 0.3897], ["C", 0.0, 0.8333, 0.3897], ["C", 0.0, 0.3333, 0.3897], ["H", 0.1667, 0.6667, 0.3647], ["H", 0.3333, 0.0, 0.3647], ["H", 0.1667, 0.1667, 0.3647], ["H", 0.3333, 0.5, 0.3647], ["H", 0.5, 0.8333, 0.3647], ["H", 0.5, 0.3333, 0.3647], ["H", 0.6667, 0.6667, 0.3647], ["H", 0.8333, 0.0, 0.3647], ["H", 0.6667, 0.1667, 0.3647], ["H", 0.8333, 0.5, 0.3647], ["H", 0.0, 0.8333, 0.3647], ["H", 0.0, 0.3333, 0.3647], ["Si", 0.0038, 0.5001, 0.9994], ["Si", 0.1665, 0.8313, 0.999], ["Si", 0.9965, 0.9978, 0.9996], ["Si", 0.1689, 0.3334, 0.0011], ["Si", 0.332, 0.6654, 0.0015], ["Si", 0.3347, 0.1614, 0.9992], ["Si", 0.4999, 0.5004, 0.9993], ["Si", 0.6677, 0.8357, 0.0008], ["Si", 0.4985, 0.9944, 0.0011], ["Si", 0.6677, 0.335, 0.0004], ["Si", 0.8328, 0.6682, 0.9994], ["Si", 0.8354, 0.1717, 0.9995], ["C", 0.1661, 0.6663, 0.0149], ["C", 0.3326, 0.9968, 0.0153], ["C", 0.1672, 0.1641, 0.0133], ["C", 0.3346, 0.4996, 0.0152], ["C", 0.5004, 0.8302, 0.0156], ["C", 0.4994, 0.3325, 0.0138], ["C", 0.6673, 0.6676, 0.0143], ["C", 0.8336, 0.0032, 0.0145], ["C", 0.6663, 0.1669, 0.014], ["C", 0.836, 0.5019, 0.0136], ["C", 0.9997, 0.8327, 0.0138], ["C", 0.002, 0.3343, 0.0151], ["Si", 0.1663, 0.6666, 0.0588], ["Si", 0.3329, 0.9991, 0.0588], ["Si", 0.1666, 0.1657, 0.0582], ["Si", 0.3338, 0.4999, 0.0589], ["Si", 0.5, 0.8326, 0.0592], ["Si", 0.4995, 0.3329, 0.0583], ["Si", 0.6666, 0.6668, 0.0585], ["Si", 0.8334, 0.0008, 0.0586], ["Si", 0.6665, 0.1667, 0.0585], ["Si", 0.8342, 0.5007, 0.0583], ["Si", 0.9999, 0.833, 0.0583], ["Si", 0.0002, 0.3336, 0.0588], ["C", 0.1667, 0.5, 0.0733], ["C", 0.3333, 0.8333, 0.0733], ["C", 0.1667, 1.0, 0.0733], ["C", 0.3333, 0.3333, 0.0733], ["C", 0.5, 0.6667, 0.0733], ["C", 0.5, 0.1667, 0.0733], ["C", 0.6667, 0.5, 0.0733], ["C", 0.8333, 0.8333, 0.0733], ["C", 0.6667, 1.0, 0.0733], ["C", 0.8333, 0.3333, 0.0733], ["C", 0.0, 0.6667, 0.0733], ["C", 0.0, 0.1667, 0.0733], ["Si", 0.1667, 0.5, 0.1175], ["Si", 0.3333, 0.8333, 0.1175], ["Si", 0.1667, 1.0, 0.1175], ["Si", 0.3333, 0.3333, 0.1175], ["Si", 0.5, 0.6667, 0.1175], ["Si", 0.5, 0.1667, 0.1175], ["Si", 0.6667, 0.5, 0.1175], ["Si", 0.8333, 0.8333, 0.1175], ["Si", 0.6667, 1.0, 0.1175], ["Si", 0.8333, 0.3333, 0.1175], ["Si", 0.0, 0.6667, 0.1175], ["Si", 0.0, 0.1667, 0.1175], ["C", 0.1667, 0.6667, 0.1322], ["C", 0.3333, 0.0, 0.1322], ["C", 0.1667, 0.1667, 0.1322], ["C", 0.3333, 0.5, 0.1322], ["C", 0.5, 0.8333, 0.1322], ["C", 0.5, 0.3333, 0.1322], ["C", 0.6667, 0.6667, 0.1322], ["C", 0.8333, 0.0, 0.1322], ["C", 0.6667, 0.1667, 0.1322], ["C", 0.8333, 0.5, 0.1322], ["C", 0.0, 0.8333, 0.1322], ["C", 0.0, 0.3333, 0.1322], ["Si", 0.1667, 0.6667, 0.1762], ["Si", 0.3333, 0.0, 0.1762], ["Si", 0.1667, 0.1667, 0.1762], ["Si", 0.3333, 0.5, 0.1762], ["Si", 0.5, 0.8333, 0.1762], ["Si", 0.5, 0.3333, 0.1762], ["Si", 0.6667, 0.6667, 0.1762], ["Si", 0.8333, 0.0, 0.1762], ["Si", 0.6667, 0.1667, 0.1762], ["Si", 0.8333, 0.5, 0.1762], ["Si", 0.0, 0.8333, 0.1762], ["Si", 0.0, 0.3333, 0.1762], ["C", 1.0, 0.5, 0.1908], ["C", 0.1667, 0.8333, 0.1908], ["C", 0.0, 0.0, 0.1908], ["C", 0.1667, 0.3333, 0.1908], ["C", 0.3333, 0.6667, 0.1908], ["C", 0.3333, 0.1667, 0.1908], ["C", 0.5, 0.5, 0.1908], ["C", 0.6667, 0.8333, 0.1908], ["C", 0.5, 1.0, 0.1908], ["C", 0.6667, 0.3333, 0.1908], ["C", 0.8333, 0.6667, 0.1908], ["C", 0.8333, 0.1667, 0.1908], ["Si", 1.0, 0.5, 0.235], ["Si", 0.1667, 0.8333, 0.235], ["Si", 0.0, 0.0, 0.235], ["Si", 0.1667, 0.3333, 0.235], ["Si", 0.3333, 0.6667, 0.235], ["Si", 0.3333, 0.1667, 0.235], ["Si", 0.5, 0.5, 0.235], ["Si", 0.6667, 0.8333, 0.235], ["Si", 0.5, 1.0, 0.235], ["Si", 0.6667, 0.3333, 0.235], ["Si", 0.8333, 0.6667, 0.235], ["Si", 0.8333, 0.1667, 0.235], ["C", 0.1667, 0.6667, 0.2497], ["C", 0.3333, 0.0, 0.2497], ["C", 0.1667, 0.1667, 0.2497], ["C", 0.3333, 0.5, 0.2497], ["C", 0.5, 0.8333, 0.2497], ["C", 0.5, 0.3333, 0.2497], ["C", 0.6667, 0.6667, 0.2497], ["C", 0.8333, 0.0, 0.2497], ["C", 0.6667, 0.1667, 0.2497], ["C", 0.8333, 0.5, 0.2497], ["C", 0.0, 0.8333, 0.2497], ["C", 0.0, 0.3333, 0.2497], ["H", 0.1667, 0.6667, 0.2747], ["H", 0.3333, 0.0, 0.2747], ["H", 0.1667, 0.1667, 0.2747], ["H", 0.3333, 0.5, 0.2747], ["H", 0.5, 0.8333, 0.2747], ["H", 0.5, 0.3333, 0.2747], ["H", 0.6667, 0.6667, 0.2747], ["H", 0.8333, 0.0, 0.2747], ["H", 0.6667, 0.1667, 0.2747], ["H", 0.8333, 0.5, 0.2747], ["H", 0.0, 0.8333, 0.2747], ["H", 0.0, 0.3333, 0.2747], ["Ti", 0.0407, 0.2107, 0.7744], ["O", 0.7763, 0.983, 0.9107], ["O", 0.6883, 0.3229, 0.7839], ["O", 0.6444, 0.5661, 0.8474], ["N", 0.9959, 0.0199, 0.7813], ["N", 0.5017, 0.5056, 0.9587], ["N", 0.5032, 0.4386, 0.7904], ["Ti", 0.8734, 0.1472, 0.8785], ["Ti", 0.6464, 0.1788, 0.702], ["Ti", 0.6031, 0.6257, 0.7678], ["Ti", 0.5611, 0.6361, 0.8737], ["N", 0.1833, 0.4927, 0.9119], ["O", 0.0315, 0.3299, 0.8545], ["O", 0.3878, 0.9533, 0.8461], ["O", 0.024, 0.2056, 0.7313], ["N", 0.1726, 0.8263, 0.9586], ["O", 0.0258, 0.028, 0.6788], ["O", 0.8676, 0.2973, 0.9062], ["O", 0.2298, 0.0899, 0.7379], ["Ti", 0.6552, 0.4354, 0.8199], ["O", 0.1729, 0.3426, 0.9628], ["O", 0.0006, 0.6287, 0.9016], ["O", 0.612, 0.4906, 0.7355], ["O", 0.4925, 0.7281, 0.9135], ["Ti", 0.3363, 0.5195, 0.7065], ["O", 0.0538, 0.2156, 0.9062], ["O", 0.0181, 0.4998, 0.9606], ["Ta", 0.208, 0.3675, 0.8779], ["O", 0.311, 0.6476, 0.6768], ["N", 0.4917, 0.9718, 0.9616], ["O", 0.2449, 0.2535, 0.7845], ["O", 0.5688, 0.7894, 0.8536], ["O", 0.7186, 0.7817, 0.7935], ["O", 0.0077, 0.4925, 0.677], ["O", 0.4044, 0.1228, 0.7828], ["O", 0.7068, 0.6799, 0.9073], ["O", 0.4341, 0.6373, 0.7839], ["O", 0.2212, 0.1986, 0.8634], ["Ti", 0.5612, 0.9515, 0.8409], ["Ti", 0.9838, 0.3299, 0.7067], ["O", 0.5712, 0.0812, 0.9119], ["O", 0.0914, 0.8388, 0.7845], ["Ti", 0.2156, 0.8264, 0.8172], ["O", 0.34, 0.1375, 0.9614], ["Ta", 0.3424, 0.9852, 0.9357], ["O", 0.1412, 0.4044, 0.7966], ["O", 0.8401, 0.4542, 0.8378], ["O", 0.6761, 0.3547, 0.9619], ["O", 0.1542, 0.4919, 0.7228], ["Ti", 0.8476, 0.491, 0.7566], ["Ti", 0.5894, 0.9132, 0.9311], ["O", 0.5685, 0.9904, 0.7436], ["Ti", 0.1807, 0.1651, 0.7034], ["Ti", 0.6614, 0.5242, 0.9358], ["O", 0.9815, 0.5065, 0.7823], ["Ti", 0.8546, 0.8697, 0.9302], ["O", 0.5251, 0.0238, 0.6778], ["O", 0.3266, 0.074, 0.8968], ["O", 0.6564, 0.3902, 0.9061], ["O", 0.6733, 0.8481, 0.962], ["Ti", 0.699, 0.265, 0.9244], ["O", 0.6016, 0.0117, 0.802], ["O", 0.4973, 0.5273, 0.6775], ["Ti", 0.3702, 0.5531, 0.9342], ["O", 0.7109, 0.1104, 0.8587], ["O", 0.1631, 0.3307, 0.6775], ["O", 0.3385, 0.4984, 0.8447], ["O", 0.8323, 0.1872, 0.6782], ["O", 0.819, 0.6702, 0.9602], ["O", 0.333, 0.811, 0.791], ["O", 0.846, 0.1977, 0.9614], ["O", 0.4998, 0.6695, 0.7297], ["O", 0.9663, 0.788, 0.848], ["Ti", 0.047, 0.9819, 0.8622], ["O", 0.3231, 0.6566, 0.9631], ["O", 0.975, 0.6243, 0.7286], ["O", 0.1546, 0.8038, 0.6776], ["O", 0.6785, 0.8196, 0.6782], ["O", 0.4095, 0.4643, 0.8975], ["Ti", 0.5733, 0.1273, 0.7739], ["O", 0.8857, 0.2173, 0.7947], ["Ti", 0.027, 0.3313, 0.9361], ["Ti", 0.6791, 0.676, 0.7015], ["O", 0.9735, 0.9814, 0.9616], ["O", 0.5386, 0.2105, 0.7319], ["O", 0.3012, 0.8151, 0.9103], ["O", 0.6632, 0.3199, 0.6767], ["O", 0.7907, 0.5979, 0.7842], ["Ti", 0.4367, 0.8023, 0.7553], ["O", 0.9974, 0.9201, 0.9025], ["O", 0.8301, 0.3185, 0.7288], ["O", 0.5284, 0.2736, 0.8414], ["O", 0.9199, 0.0334, 0.8531], ["N", 0.3263, 0.3574, 0.7256], ["Ti", 0.968, 0.3856, 0.8146], ["O", 0.788, 0.765, 0.7381], ["O", 0.3201, 0.1742, 0.6772], ["O", 0.8047, 0.653, 0.6772], ["Ta", 0.4398, 0.3069, 0.7514], ["Ti", 0.3357, 0.462, 0.8031], ["Ti", 0.1838, 0.0436, 0.7807], ["O", 0.1243, 0.6559, 0.8393], ["Ti", 0.3638, 0.1227, 0.8566], ["O", 0.295, 0.7707, 0.7308], ["Ti", 0.1474, 0.6677, 0.9298], ["Ti", 0.9614, 0.624, 0.8604], ["O", 0.2027, 0.0086, 0.8292], ["Ti", 0.8858, 0.8131, 0.7763], ["Ti", 0.1339, 0.664, 0.7053]]}, "definitions": "The barrier for holes is the channel's valence edge less the insulator's, and that for electrons is the insulator's conduction edge less the channel's. By our own rule, the glass's valence edge passes over one filled level for every 20 anions, which in oxides usually puts it 0.2 to 0.7 eV under the highest, and with nitrogen can put it further. Its conduction edge passes over up to as many empty levels that are spread over fewer than ten atoms.", "run_times": ["r²SCAN and HSE06 on the channel's crystal (8 atoms): 8 s on 16 vCPUs (Intel Xeon).", "melt, quench and vibrations of the glass with PET-MAD, 6 runs (106 atoms): 1,967 to 2,781 s each on 4 vCPUs (AMD EPYC).", "r²SCAN relaxation of the glass in the DFT code, 6 runs (106 atoms): 292 to 1,946 s each on 16 vCPUs (AMD EPYC, Intel Xeon).", "levels of the glass in the DFT code, once with HSE06 and twice with dielectric-dependent PBE0, 6 runs (106 atoms): 282 to 633 s each on 16 vCPUs (AMD EPYC, Intel Xeon).", "melt and quench of the insulator on the channel with PET-MAD, 10 runs (277 atoms): 1,419 to 4,903 s each on 16 vCPUs (AMD EPYC).", "r²SCAN relaxation of the stack in the DFT code, 10 runs (373 atoms): 224 to 1,053 s each on 16 vCPUs (AMD EPYC, Intel Xeon)."]}